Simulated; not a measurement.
{"formula": "Cu2O(SO4)", "space_group": "C2/m", "property": "electronic permittivity and Born charges", "method": {"name": "HSE06 perturbation theory, with the ions held, on the structure from r²SCAN, in its magnetic order and averaged over that order's domains", "program": "dft", "known_error": "In our tests of HSE06 on 15 magnetic insulators, beside four in which it gave no value or didn't finish, the electronic permittivity was typically 6% from the measured one, and no crystal's mean error was much over 10%, except in two compounds of Eu, whose values were 20 and 51% too high."}, "notes": ["The indices and the reflectance, at normal incidence, hold well below the gap and above the vibrations, and the polarisability is by Clausius and Mossotti's relation. A single permittivity is a mean over directions, and the single index and the reflectance follow from the mean electronic permittivity. The principal indices are listed lowest first, and the birefringence is their spread.", "Tensors have x along a and y in the plane of a and b, and a Born tensor is that of the atom at its site's listed position, with a row for each direction of the field. An element's sites are numbered in the structure's order.", "The structure's stability wasn't tested in HSE06.", "The remaining notes are on the crystal's structure and ground state.", "r²SCAN can choose the wrong magnetic order, or give one to a crystal that really has none."], "caution": "Some of these results are doubtful; see the notes after them.", "values": {"electronic_permittivity": 3.21, "refractive_index": 1.79, "principal_refractive_indices": [1.719, 1.805, 1.849], "birefringence": 0.13, "reflectance_below_the_gap": 0.08, "electronic_polarisability_Å3_per_formula_unit": 9.65, "electronic_permittivity_tensor": [[3.19, 0, 0.23], [0, 3.26, 0], [0.23, 0, 3.18]], "born_charges_e": [{"site": "Cu1", "mean": 2.12, "tensor": [[2.31, 0.39, 0.43], [0.32, 2.36, -0.27], [0.34, -0.05, 1.67]]}, {"site": "Cu2", "mean": 2.23, "tensor": [[2.04, 0, 0.21], [0, 2.23, 0], [0.23, 0, 2.43]]}, {"site": "S", "mean": 4.06, "tensor": [[3.5, 0, 0.11], [0, 4.15, 0], [0.18, 0, 4.52]]}, {"site": "O1", "mean": -1.72, "tensor": [[-1.97, 0, 0.05], [0, -1.93, 0], [0.11, 0, -1.27]]}, {"site": "O2", "mean": -1.71, "tensor": [[-0.97, 0, -0.55], [0, -0.89, 0], [-0.43, 0, -3.28]]}, {"site": "O3", "mean": -1.49, "tensor": [[-1.98, 0, 0.62], [0, -1.13, 0], [0.57, 0, -1.36]]}, {"site": "O4", "mean": -1.74, "tensor": [[-1.47, 0.44, -0.44], [0.53, -2.4, 0.53], [-0.5, 0.63, -1.36]]}]}, "measured": ["Measured: refractive index 1.88 (at 589 nm, greatest principal value).", "Measured: refractive index 1.88 (dolerophanite, at 589 nm, greatest principal value)."], "structure": {"cell": {"a": 9.352, "b": 6.302, "c": 7.67, "beta": 122.55}, "sites": [["Cu", "4e", 0.25, 0.25, 0], ["Cu", "4i", 0.0723, 0, 0.2183], ["S", "4i", 0.4014, 0, 0.6842], ["O", "4i", 0.1505, 0, 0.0214], ["O", "4i", 0.2975, 0, 0.4571], ["O", "4i", 0.3012, 0, 0.7782], ["O", "8j", 0.0137, 0.3076, 0.7494]], "relaxed_in": "r²SCAN", "starting_structure": "a measured one from the Crystallography Open Database"}, "ground_state": {"method": "r²SCAN", "program": "dft", "energy_above_hull_meV_per_atom": 17, "magnetic_order": "antiferromagnetic"}, "notes_on_the_results": {"notes": ["Where the gap without exact exchange is narrow or closed, as it is here, HSE06's electronic permittivity can be far off.", "The remaining notes are on the crystal's structure and ground state.", "In its magnetic order, a distortion shifts atoms by up to 0.02 Å, which is averaged out in the structure that is given.", "Without a U, the gap in r²SCAN of a compound with moments on an open d shell can be several times too narrow."]}, "run_times": {"this_property": ["HSE06 single point (32 atoms, 24 k-points, spin-polarised): 1.9 min on 16 vCPUs (AMD EPYC).", "HSE06 DFPT permittivity and Born charges with their ground state (32 atoms, 24 k-points, spin-polarised): 68 min on 32 vCPUs (AMD EPYC).", "Together these used 37 vCPU-hours."]}}